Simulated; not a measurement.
{"material": "amorphous Zr₄₅Ta₃₇Ti₁₈ oxide", "family": "amorphous high-κ oxides", "design": {"base": "Zr", "second": "Ta", "second_percent": 37, "third": "Ti", "third_percent": 18, "fourth": null, "fourth_percent": 0, "nitrogen": 0}, "nominal_atomic_percent": {"O": 68.6, "Ta": 11.62, "Ti": 5.65, "Zr": 14.13}, "method": "One cell of this glass, which learned potentials quenched from the melt and DFT then relaxed. One cell's values scatter about the glass's. Springs kept the hot anions from pairing. So fast a quench leaves more disorder than a real glass has, and the composition may really crystallise or unmix. VASP then calculated the cells in r²SCAN+rVV10 at one k-point, without spin. A cell counts as relaxed if no force is over 0.15 eV/Å. A learned potential proposes how the ions follow a strain or a field, and directions in which it slides are pinned. That can leave one cell's modulus a fifth too high. The moduli are Voigt's averages, an upper bound. Neighbours are counted within 1.32 times the cation's usual distance to its three nearest anions, and their means are over the cations. The mean bond length averages each kind of bond's median. The formation energy is from the elements' crystals and molecules, whose runs had their own cutoff and k-meshes, with no correction. The electrons' responses are plain r²SCAN's. The spectrum is of independent electrons on a finer mesh, with the empty bands raised by HSE06's shift. Tauc's line is fitted where α is 30,000 to 200,000 per cm, and no gap is given where it ends well below the cells' lowest transitions. The index is at 633 nm, from ε∞ in a finite field, with that spectrum's dispersion.", "check_against_measurements": {"summary": "Against measurements on dense films and bulk glasses of oxides and oxynitrides, this method's mean error, and its root-mean-square error in a change, were: density 1% low and 5% (45 cases); Young's modulus 18% low and 21% (29 cases); index 1% high and 3% (34 cases); dielectric constant κ 3% low and 37% (76 cases); Tauc gap 13% low and 23% (31 cases, and 1 with no value). Over amorphous materials of all sorts, they were 1% high and 2% for 50 bond lengths, and 1% high and 13% for 53 coordination numbers. No formation energy or thermal conductivity was compared.", "properties": {"density": {"bar": "met", "least_change_taken_as_resolved": "12%"}, "Young's modulus": {"bar": "missed, with an error in a change of 21% (23% among films), against a bar of 11% and 64% for predicting no change", "least_change_taken_as_resolved": "26%"}, "refractive index": {"bar": "missed, with an error in a change of 4.1% among films, against a bar of 3.5% and 19% for predicting no change", "least_change_taken_as_resolved": "7%"}, "dielectric constant κ": {"bar": "missed, with an error in a change of 37% (45% among films), against a bar of 15% and 90% for predicting no change", "least_change_taken_as_resolved": "57%"}, "Tauc gap": {"bar": "missed, with an error in a change of 23%, against a bar of 9% and 39% for predicting no change", "least_change_taken_as_resolved": "26%"}, "mean bond length": {"bar": "missed, with an error in a change of 2.7% among films, against a bar of 2% and 22% for predicting no change", "least_change_taken_as_resolved": "4%"}, "mean coordination number": {"bar": "missed, with an error in a change of 13% (15% among films), against a bar of 10% and 69% for predicting no change", "least_change_taken_as_resolved": "17%"}}}, "known_limit": "In the comparison with measurements, five of nine films with much La or Zr had a calculated κ of 1.6 to 1.8 times the measured one, though two of LaLuO₃ had a third too little. So a rise in κ that comes from adding either may not be real.", "atoms_in_the_cell": {"O": 70, "Ta": 12, "Ti": 5, "Zr": 15}, "density_g_per_cm3": 6.327, "youngs_modulus_gpa": 109.857, "mean_coordination": 6.031, "mean_bond_length_angstrom": 2.042, "formation_energy_ev_per_atom": -3.348, "bulk_modulus_gpa": 93.84, "shear_modulus_gpa": 42.094, "failures": [], "structure_from_the_learned_potential": {"cubic_cell_side_angstrom": 10.916, "positions_angstrom": {"O": [[5.113, 0.065, 6.417], [6.202, 7.169, 10.315], [8.541, 6.01, 6.525], [10.652, 7.863, 2.064], [3.024, 0.639, 1.426], [7.723, 0.987, 7.015], [3.627, 9.694, 8.071], [5.712, 2.122, 8.651], [5.956, 2.48, 3.684], [10.846, 8.26, 9.67], [10.664, 7.845, 5.204], [2.585, 3.431, 0.753], [7.041, 8.249, 6.271], [2.408, 6.484, 0.676], [3.055, 2.537, 8.917], [8.686, 2.499, 9.356], [6.853, 8.066, 1.864], [10.467, 1.31, 5.015], [6.797, 10.5, 1.335], [3.358, 1.086, 4.417], [5.531, 4.631, 2.532], [8.535, 5.899, 9.226], [9.424, 8.073, 7.463], [6.362, 10.782, 9.865], [5.4, 8.798, 4.271], [10.753, 5.377, 0.095], [0.903, 0.685, 2.883], [0.474, 9.806, 7.406], [4.684, 4.928, 10.906], [9.16, 2.894, 1.094], [3.155, 4.892, 8.142], [8.442, 6.181, 1.216], [3.843, 0.591, 10.119], [6.079, 4.973, 8.228], [2.666, 8.91, 2.754], [8.38, 9.221, 3.586], [0.332, 3.426, 2.934], [5.709, 2.031, 0.893], [4.838, 2.729, 5.855], [10.374, 5.017, 5.165], [4.004, 5.403, 5.561], [4.532, 6.841, 1.84], [1.519, 10.025, 4.802], [1.913, 6.196, 3.249], [9.243, 10.233, 5.788], [8.401, 2.967, 5.508], [2.311, 0.962, 6.895], [9.094, 10.855, 9.198], [7.398, 8.686, 8.868], [7.18, 4.212, 0.319], [4.907, 7.281, 7.549], [1.74, 3.368, 5.895], [10.855, 1.659, 7.579], [6.536, 5.067, 5.104], [0.18, 4.825, 8.018], [3.255, 3.936, 3.514], [8.682, 1.502, 3.138], [1.574, 6.162, 5.827], [8.209, 4.332, 3.122], [8.579, 6.813, 4.012], [1.831, 7.35, 8.005], [6.894, 0.224, 4.495], [3.266, 8.072, 5.67], [1.166, 0.254, 9.49], [2.128, 8.767, 10.853], [8.648, 8.783, 0.136], [4.837, 10.841, 2.788], [4.782, 9.199, 0.465], [0.109, 1.242, 0.608], [0.516, 2.871, 9.744]], "Ta": [[2.549, 10.864, 3.205], [10.388, 1.937, 2.286], [0.701, 0.263, 6.211], [8.825, 8.465, 5.539], [6.759, 8.962, 10.739], [6.514, 9.789, 3.175], [8.445, 4.759, 4.911], [4.964, 0.365, 0.768], [5.002, 4.153, 4.502], [3.258, 6.427, 7.011], [7.425, 1.218, 8.765], [8.792, 7.619, 2.328]], "Ti": [[8.64, 1.181, 5.138], [9.25, 9.005, 9.138], [3.406, 8.114, 1.181], [5.16, 1.245, 4.841], [10.535, 1.309, 9.381]], "Zr": [[3.392, 4.961, 1.711], [6.293, 5.96, 1.032], [5.035, 8.924, 6.28], [2.106, 1.758, 10.797], [4.735, 3.992, 9.18], [7.249, 2.965, 2.014], [1.659, 7.819, 4.422], [9.108, 4.432, 10.447], [10.657, 6.324, 6.906], [7.152, 6.643, 8.012], [1.355, 4.488, 4.363], [3.994, 0.792, 8.044], [1.421, 3.275, 7.811], [0.555, 7.143, 0.344], [1.815, 9.222, 8.902]]}}, "structure_relaxed_by_dft": {"cubic_cell_side_angstrom": 10.874, "positions_angstrom": {"O": [[5.098, 0.033, 6.362], [6.362, 7.2, 10.315], [8.417, 5.853, 6.537], [10.76, 7.756, 2.161], [3.009, 0.675, 1.437], [7.704, 1.01, 6.967], [3.712, 9.621, 8.05], [5.665, 2.117, 8.626], [5.869, 2.431, 3.637], [10.731, 8.313, 9.669], [10.587, 7.809, 5.13], [2.775, 3.454, 0.55], [7.044, 8.256, 6.355], [2.457, 6.511, 0.624], [3.023, 2.488, 8.812], [8.637, 2.576, 9.308], [6.794, 8.038, 1.937], [10.418, 1.365, 4.965], [6.777, 10.537, 1.376], [3.284, 1.03, 4.423], [5.424, 4.61, 2.53], [8.583, 5.812, 9.185], [9.397, 7.921, 7.29], [6.414, 10.747, 9.841], [5.397, 8.7, 4.288], [10.804, 5.367, 0.14], [0.816, 0.558, 2.839], [0.242, 9.776, 7.528], [4.733, 5.076, 0.02], [9.104, 2.828, 1.092], [3.118, 4.886, 8.173], [8.503, 6.205, 1.203], [3.811, 0.542, 10.045], [6.034, 4.974, 8.333], [2.659, 8.853, 2.721], [8.394, 9.26, 3.553], [0.353, 3.368, 2.891], [5.647, 2.049, 0.81], [4.782, 2.653, 5.84], [10.273, 4.966, 5.046], [3.834, 5.277, 5.516], [4.517, 6.857, 1.879], [1.434, 9.948, 4.795], [1.967, 6.096, 3.205], [9.294, 10.212, 5.778], [8.283, 2.98, 5.394], [2.228, 0.718, 6.879], [9.049, 0.04, 9.19], [7.733, 8.664, 8.993], [7.174, 4.236, 0.357], [4.858, 7.18, 7.499], [1.699, 3.264, 5.878], [10.802, 1.654, 7.565], [6.399, 5.051, 5.069], [0.194, 4.85, 8.012], [3.195, 3.795, 3.433], [8.593, 1.501, 3.129], [1.506, 6.118, 5.776], [8.048, 4.399, 3.03], [8.437, 6.876, 4.023], [1.821, 7.383, 7.98], [6.862, 0.202, 4.489], [3.217, 8.006, 5.63], [1.151, 0.281, 9.458], [2.15, 8.778, 10.763], [8.716, 8.897, 0.626], [4.788, 10.75, 2.791], [4.859, 9.172, 0.44], [0.133, 1.263, 0.6], [0.506, 2.913, 9.725]], "Ta": [[2.499, 10.777, 3.189], [10.332, 1.88, 2.306], [0.544, 0.217, 6.17], [8.743, 8.426, 5.409], [6.945, 9.003, 10.783], [6.47, 9.709, 3.166], [8.313, 4.803, 4.836], [4.928, 0.357, 0.748], [4.903, 4.08, 4.474], [3.177, 6.377, 6.984], [7.407, 1.266, 8.729], [8.854, 7.695, 2.243]], "Ti": [[8.549, 1.197, 5.111], [9.53, 9.142, 8.658], [3.46, 8.109, 1.139], [5.107, 1.184, 4.794], [10.475, 1.343, 9.4]], "Zr": [[3.393, 4.962, 1.7], [6.312, 5.975, 1.106], [4.994, 8.843, 6.282], [2.113, 1.752, 10.736], [4.68, 3.978, 9.261], [7.191, 2.923, 1.989], [1.619, 7.747, 4.342], [9.136, 4.422, 10.475], [10.517, 6.203, 6.78], [7.15, 6.628, 8.126], [1.375, 4.415, 4.348], [3.987, 0.801, 7.952], [1.381, 3.289, 7.802], [0.596, 7.148, 0.334], [1.877, 9.251, 8.844]]}}, "run_times": ["melt and quench on the learned potential PET-MAD-S 1.6 (with VASP's single points, to correct its pressure), 6 runs (102 atoms): 5,023 to 6,308 s each on 4 vCPUs (Intel Xeon).", "r²SCAN+rVV10 relaxation in VASP, 6 runs (102 atoms): 564 to 2,060 s each on 16 vCPUs (AMD EPYC).", "r²SCAN response to a field in VASP, 4 runs (102 atoms): 2,220 to 3,592 s each on 16 vCPUs (AMD EPYC).", "r²SCAN+rVV10 force constants in VASP, 4 runs (102 atoms): 795 to 1,128 s each on 16 vCPUs (AMD EPYC).", "r²SCAN+rVV10 elastic constants in VASP, 6 runs (102 atoms): 993 to 1,865 s each on 16 vCPUs (AMD EPYC).", "HSE06 levels in VASP, 4 runs (102 atoms): 185 to 351 s each on 16 vCPUs (AMD EPYC, Intel Xeon).", "r²SCAN optical spectrum in VASP, 4 runs (102 atoms): 803 to 1,073 s each on 16 vCPUs (AMD EPYC, Intel Xeon)."]}